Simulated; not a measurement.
{"formula": "KHoBeF6", "space_group": "P2_1/m", "property": "infrared spectrum", "method": {"name": "r²SCAN, from the harmonic vibrations at Γ and the Born charges", "program": "our DFT code", "known_error": "In our tests of r²SCAN on 200 measured infrared and Raman lines of 41 crystals, half of the frequencies were within 1.6% and nine in ten within 7%, soft ones worst, but no intensity was compared with a measurement; none of those tests used our PAW files with 4f in the core."}, "notes": ["By symmetry, the optical modes are 16Ag + 11Bg, seen in Raman spectra alone; and 10Au + 14Bu, seen in infrared spectra alone.", "Only a few kinds of bond are examined in naming a mode's motion, so it may also stretch others.", "The lines are at their harmonic, transverse frequencies. Stability away from Γ wasn't calculated. Intensities are areas, averaged over directions and for a mole of the formula as it's written. A relative one has the largest as 100, and is null where symmetry forbids the line. Brackets give the direction of the field that is absorbed. Only the main shares of the kinetic energy are given.", "The remaining notes are on the crystal's structure and ground state.", "Ho is calculated as trivalent, with its 4f electrons held in the core, so their moment and levels are left out. Its PAW file is pslibrary's, regenerated with an added f projector that was set by agreement with VASP.", "The gap in r²SCAN is usually too narrow, but the 4f levels that are left out, above all Pr's and Tb's, can really lie inside a wide gap, and make the real one narrower still."], "caution": "Some of these results are doubtful; see the notes after them.", "structure": {"cell": {"a": 6.29, "b": 5.781, "c": 6.936, "beta": 112.89}, "sites": [["K", "2e", 0.0701, 0.25, 0.2078], ["Ho", "2e", 0.3867, 0.25, 0.8212], ["Be", "2e", 0.7668, 0.25, 0.5357], ["F", "2e", 0.5509, 0.25, 0.5856], ["F", "2e", 0.9878, 0.25, 0.7413], ["F", "4f", 0.2291, 0.5351, 0.5964], ["F", "4f", 0.3202, 0.5019, 0.0377]], "relaxed_in": "r²SCAN", "starting_structure": "a calculated one from the Materials Project"}, "values": {"infrared_active_lines": 24, "strongest_line_cm-1": 782, "its_intensity_km_per_mol": 588, "total_intensity_km_per_mol": 2880, "highest_polar_longitudinal_frequency_cm-1": 934, "lines": [{"frequency_cm-1": 64, "symmetry": "Bg", "relative_intensity": null, "raman_active": true, "kinetic_energy": "F 93%", "motion": "turns BeF₄ groups"}, {"frequency_cm-1": 64, "symmetry": "Au (∥ b)", "relative_intensity": 1, "raman_active": false, "kinetic_energy": "F 92%"}, {"frequency_cm-1": 98, "symmetry": "Ag", "relative_intensity": null, "raman_active": true, "kinetic_energy": "K 84%"}, {"frequency_cm-1": 99, "symmetry": "Bu (⊥ b)", "relative_intensity": 8, "raman_active": false, "kinetic_energy": "K 87%"}, {"frequency_cm-1": 107, "symmetry": "Au (∥ b)", "relative_intensity": 4, "raman_active": false, "kinetic_energy": "K 79%"}, {"frequency_cm-1": 108, "symmetry": "Bg", "relative_intensity": null, "raman_active": true, "kinetic_energy": "F 88%"}, {"frequency_cm-1": 114, "symmetry": "Ag", "relative_intensity": null, "raman_active": true, "kinetic_energy": "Ho 63%, K 24%"}, {"frequency_cm-1": 115, "symmetry": "Ag", "relative_intensity": null, "raman_active": true, "kinetic_energy": "K 64%, Ho 28%"}, {"frequency_cm-1": 115, "symmetry": "Bg", "relative_intensity": null, "raman_active": true, "kinetic_energy": "K 80%"}, {"frequency_cm-1": 122, "symmetry": "Bu (⊥ b)", "relative_intensity": 15, "raman_active": false, "kinetic_energy": "K 60%, F 37%"}, {"frequency_cm-1": 146, "symmetry": "Bg", "relative_intensity": null, "raman_active": true, "kinetic_energy": "F 95%", "motion": "turns BeF₄ groups"}, {"frequency_cm-1": 148, "symmetry": "Ag", "relative_intensity": null, "raman_active": true, "kinetic_energy": "F 75%, Ho 21%"}, {"frequency_cm-1": 156, "symmetry": "Ag", "relative_intensity": null, "raman_active": true, "kinetic_energy": "F 40%, Ho 34%, K 22%"}, {"frequency_cm-1": 156, "symmetry": "Bu (⊥ b)", "relative_intensity": 0, "raman_active": false, "kinetic_energy": "F 50%, K 28%, Ho 20%"}, {"frequency_cm-1": 159, "symmetry": "Au (∥ b)", "relative_intensity": 0, "raman_active": false, "kinetic_energy": "F 97%"}, {"frequency_cm-1": 182, "symmetry": "Bg", "relative_intensity": null, "raman_active": true, "kinetic_energy": "Ho 71%, F 21%"}, {"frequency_cm-1": 190, "symmetry": "Bu (⊥ b)", "relative_intensity": 23, "raman_active": false, "kinetic_energy": "F 72%, Ho 27%"}, {"frequency_cm-1": 191, "symmetry": "Ag", "relative_intensity": null, "raman_active": true, "kinetic_energy": "F 96%"}, {"frequency_cm-1": 195, "symmetry": "Au (∥ b)", "relative_intensity": 26, "raman_active": false, "kinetic_energy": "F 77%, Ho 22%"}, {"frequency_cm-1": 205, "symmetry": "Bu (⊥ b)", "relative_intensity": 14, "raman_active": false, "kinetic_energy": "F 80%, Ho 18%"}, {"frequency_cm-1": 209, "symmetry": "Ag", "relative_intensity": null, "raman_active": true, "kinetic_energy": "F 68%, Ho 29%"}, {"frequency_cm-1": 212, "symmetry": "Bg", "relative_intensity": null, "raman_active": true, "kinetic_energy": "F 89%", "motion": "shifts BeF₄ groups"}, {"frequency_cm-1": 213, "symmetry": "Au (∥ b)", "relative_intensity": 6, "raman_active": false, "kinetic_energy": "F 94%", "motion": "bends BeF₄ groups"}, {"frequency_cm-1": 236, "symmetry": "Au (∥ b)", "relative_intensity": 7, "raman_active": false, "kinetic_energy": "F 95%"}, {"frequency_cm-1": 241, "symmetry": "Bu (⊥ b)", "relative_intensity": 1, "raman_active": false, "kinetic_energy": "F 96%"}, {"frequency_cm-1": 252, "symmetry": "Ag", "relative_intensity": null, "raman_active": true, "kinetic_energy": "F 91%", "motion": "shifts BeF₄ groups"}, {"frequency_cm-1": 260, "symmetry": "Au (∥ b)", "relative_intensity": 0, "raman_active": false, "kinetic_energy": "F 100%", "motion": "stretches Ho–F"}, {"frequency_cm-1": 281, "symmetry": "Bu (⊥ b)", "relative_intensity": 4, "raman_active": false, "kinetic_energy": "F 98%", "motion": "bends BeF₄ groups"}, {"frequency_cm-1": 294, "symmetry": "Ag", "relative_intensity": null, "raman_active": true, "kinetic_energy": "F 93%", "motion": "bends BeF₄ groups"}, {"frequency_cm-1": 301, "symmetry": "Bu (⊥ b)", "relative_intensity": 37, "raman_active": false, "kinetic_energy": "F 76%, Ho 23%", "motion": "stretches Ho–F"}, {"frequency_cm-1": 302, "symmetry": "Bg", "relative_intensity": null, "raman_active": true, "kinetic_energy": "F 100%", "motion": "stretches Ho–F"}, {"frequency_cm-1": 330, "symmetry": "Au (∥ b)", "relative_intensity": 26, "raman_active": false, "kinetic_energy": "F 95%", "motion": "stretches Ho–F"}, {"frequency_cm-1": 346, "symmetry": "Bg", "relative_intensity": null, "raman_active": true, "kinetic_energy": "F 100%", "motion": "stretches Ho–F"}, {"frequency_cm-1": 347, "symmetry": "Ag", "relative_intensity": null, "raman_active": true, "kinetic_energy": "F 97%", "motion": "stretches Ho–F"}, {"frequency_cm-1": 381, "symmetry": "Bg", "relative_intensity": null, "raman_active": true, "kinetic_energy": "F 98%", "motion": "stretches Ho–F"}, {"frequency_cm-1": 394, "symmetry": "Bu (⊥ b)", "relative_intensity": 0, "raman_active": false, "kinetic_energy": "F 93%", "motion": "bends BeF₄ groups"}, {"frequency_cm-1": 399, "symmetry": "Ag", "relative_intensity": null, "raman_active": true, "kinetic_energy": "F 93%", "motion": "bends BeF₄ groups"}, {"frequency_cm-1": 404, "symmetry": "Ag", "relative_intensity": null, "raman_active": true, "kinetic_energy": "F 96%", "motion": "stretches Ho–F"}, {"frequency_cm-1": 406, "symmetry": "Bu (⊥ b)", "relative_intensity": 24, "raman_active": false, "kinetic_energy": "F 93%", "motion": "stretches Ho–F"}, {"frequency_cm-1": 423, "symmetry": "Ag", "relative_intensity": null, "raman_active": true, "kinetic_energy": "F 91%", "motion": "bends BeF₄ groups"}, {"frequency_cm-1": 429, "symmetry": "Bg", "relative_intensity": null, "raman_active": true, "kinetic_energy": "F 88%", "motion": "bends BeF₄ groups"}, {"frequency_cm-1": 431, "symmetry": "Au (∥ b)", "relative_intensity": 1, "raman_active": false, "kinetic_energy": "F 86%", "motion": "bends BeF₄ groups"}, {"frequency_cm-1": 466, "symmetry": "Bu (⊥ b)", "relative_intensity": 3, "raman_active": false, "kinetic_energy": "F 85%", "motion": "bends BeF₄ groups"}, {"frequency_cm-1": 603, "symmetry": "Bu (⊥ b)", "relative_intensity": 0, "raman_active": false, "kinetic_energy": "F 99%", "motion": "stretches Be–F symmetrically"}, {"frequency_cm-1": 624, "symmetry": "Ag", "relative_intensity": null, "raman_active": true, "kinetic_energy": "F 98%", "motion": "stretches Be–F symmetrically"}, {"frequency_cm-1": 782, "symmetry": "Au (∥ b)", "relative_intensity": 100, "raman_active": false, "kinetic_energy": "Be 81%, F 18%", "motion": "stretches Be–F antisymmetrically"}, {"frequency_cm-1": 782, "symmetry": "Ag", "relative_intensity": null, "raman_active": true, "kinetic_energy": "Be 82%, F 18%", "motion": "stretches Be–F antisymmetrically"}, {"frequency_cm-1": 804, "symmetry": "Bg", "relative_intensity": null, "raman_active": true, "kinetic_energy": "Be 83%, F 17%", "motion": "stretches Be–F antisymmetrically"}, {"frequency_cm-1": 804, "symmetry": "Bu (⊥ b)", "relative_intensity": 90, "raman_active": false, "kinetic_energy": "Be 80%, F 20%", "motion": "stretches Be–F antisymmetrically"}, {"frequency_cm-1": 860, "symmetry": "Ag", "relative_intensity": null, "raman_active": true, "kinetic_energy": "Be 82%, F 18%", "motion": "stretches Be–F antisymmetrically"}, {"frequency_cm-1": 861, "symmetry": "Bu (⊥ b)", "relative_intensity": 97, "raman_active": false, "kinetic_energy": "Be 77%, F 23%", "motion": "stretches Be–F antisymmetrically"}]}, "ground_state": {"method": "r²SCAN", "program": "our DFT code", "energy_above_hull_meV_per_atom": 0, "magnetic_order_without_4f_moments": "none"}, "notes_on_the_results": {"notes": ["The second strongest line, at 861 cm⁻¹, is 97% as strong as the strongest, so a small error could make them change places.", "The Born charges, as means over directions and each element's atoms, are 1.21 for K, 3.57 for Ho, 1.94 for Be and −1.12 for F. A line's dipole needn't follow from the mean Born charges, since their principal values run from −1.79 to −0.71 for F."]}, "run_times": {"this_property": ["Our DFT code, r²SCAN DFPT Γ-point phonons, permittivity and Born charges with their ground state (18 atoms, 40 k-points): 3.2 min on 16 vCPUs (AMD EPYC)."]}}